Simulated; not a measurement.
{"formula": "LiAl", "space_group": "Fd-3m", "property": "relaxed structure and ground state", "method": {"name": "AM05", "program": "VASP 6.6.1", "in_general": "The crystal is relaxed with density functional theory in VASP, a plane-wave PAW code, using AM05, a GGA functional, with spin. DFT starts from a learned potential's guess (PET-MAD or PET-OMat) where that lies near the starting structure, and from the starting structure too where the guess goes far. A few collinear magnetic orders are tried wherever a moment survives, and the relaxation keeps the starting symmetry unless such an order lowers it. All this is at 0 K, for perfectly ordered crystals, without zero-point energy, spin–orbit coupling, a Hubbard U or long-range dispersion forces. VASP gives the energies, forces and stresses, and our own optimiser moves the atoms and the cell, with the stress corrected for the finite cutoff."}, "structure": {"origin_choice": 2, "cell": {"a": 6.318}, "sites": [["Li", "8a", 0.125, 0.125, 0.125], ["Al", "8b", 0.375, 0.375, 0.375]], "relaxed_in": "AM05", "starting_structure": "a calculated one from the Materials Project", "before_relaxation": {"space_group": "Fd-3m", "origin_choice": 2, "cell": {"a": 6.327}, "sites": [["Li", "8a", 0.125, 0.125, 0.125], ["Al", "8b", 0.375, 0.375, 0.375]]}}, "values": {"volume_Å3_per_atom": 15.77, "density_g_per_cm3": 1.79, "formation_energy_eV_per_atom": -0.135, "band_gap_eV": 0.0, "magnetic_order": "none"}, "notes_on_the_results": {"notes": ["Relaxed LiAl: space group Fd-3m, 4 atoms in the primitive cell, 15.77 Å³ per atom, 1.79 g/cm³", "Neighbours: Li has 4 Li at 2.74 Å and 10 Al (4 at 2.74 and 6 at 3.16 Å). Al has 10 Li (4 at 2.74 and 6 at 3.16 Å) and 4 Al at 2.74 Å.", "Formation energy: −0.135 eV per atom, from bcc Li (space group Im-3m) and fcc Al (space group Fm-3m).", "Magnetism: no moments survive from a start with parallel spins.", "Band gap (AM05): none, as the valence and conduction bands overlap, by at least 0.51 eV. The density of states at the Fermi level, averaged over about 0.1 eV, is 0.21 per eV per atom."]}, "run_times": {"this_calculation": ["VASP, AM05 single point (4 atoms, 4×4×4 k-mesh, spin-polarised, light settings): 6 s on 16 vCPUs (AMD EPYC).", "The learned potential PET-OMat, finite-difference Hessian to precondition DFT's relaxation, 2 runs (4 atoms): 9 to 17 s each on 4 vCPUs.", "VASP, AM05 relaxation, 2 runs (4 atoms, 3 steps): 23 s (12×12×12 k-mesh) and 24 s (7×7×7 k-mesh) on 16 vCPUs.", "VASP, AM05 single point with band energies (4 atoms, 9×9×9 k-mesh, bands at 292 k-points): 28 s on 16 vCPUs (AMD EPYC).", "Together these used 23 vCPU-minutes."]}}